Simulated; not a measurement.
{"formula": "CoFeRhO4", "space_group": "P4_122", "property": "Bader charges", "method": {"name": "r²SCAN+U (U = 2.3 eV on Co and 2.5 eV on Fe), with Bader's analysis of the density", "program": "our DFT code", "known_error": "In our tests on over 100 crystals, our DFT code's and VASP's mean charges of an element differed by 0.01 e in the median, and by about 0.3 e at most, in perchlorates, where our DFT code's match a calculation with all the electrons."}, "notes": ["Sites are numbered by element in the order of the structure's list, and are given only where an element's atoms differ by 0.05 e or more.", "A Bader charge is not an oxidation state: in a salt it's usually smaller, and in an alloy it also counts how the atoms share the space.", "Our own script averages the atoms' charges, and gives any maximum of the density on a bond between two like atoms of a non-metal or metalloid to those atoms.", "The remaining notes are on the crystal's structure and ground state.", "In our tests on oxides, the gap in r²SCAN with a U missed measured ones by 0.5 eV on average, and was about as often too wide as too narrow.", "r²SCAN+U can choose the wrong magnetic order, or give one to a crystal that really has none."], "values": {"mean_charges_e": {"Co": 1.38, "Fe": 1.9, "Rh": 1.35, "O": -1.16}, "charges_of_unlike_sites_e": {"O1": -1.2, "O2": -1.11}, "mean_basin_volumes_Å3": {"Co": 11.3, "Fe": 7.5, "Rh": 11.7, "O": 11.4}}, "structure": {"cell": {"a": 5.989, "c": 8.491}, "sites": [["Co", "4c", 0.2536, 0.2536, 0.375], ["Fe", "4a", 0, 0.2468, 0], ["Rh", "4b", 0.5, 0.244, 0], ["O", "8d", 0.013, 0.2462, 0.7609], ["O", "8d", 0.2487, 0.4761, 0.9906]], "relaxed_in": "r²SCAN+U (U = 2.3 eV on Co and 2.5 eV on Fe)", "starting_structure": "a calculated one from the Open Quantum Materials Database"}, "ground_state": {"method": "r²SCAN+U", "program": "our DFT code", "energy_above_hull_meV_per_atom": 0, "magnetic_order": "ferrimagnetic"}, "run_times": {"this_property": ["Our DFT code, r²SCAN+U single point with Bader charges (28 atoms, 150 k-points, spin-polarised): 1.8 min on 16 vCPUs (Intel Xeon)."]}}